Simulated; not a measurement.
{"formula": "Zr2V4Ga3N3", "space_group": "C2/c", "property": "orbital make-up of the electronic states", "method": {"name": "r²SCAN, with Löwdin's projections of the states", "program": "our DFT code", "known_error": "In our tests on 61 crystals, our DFT code and VASP agreed within 0.05 eV on a centre and 1 point on a share nine times in ten, but another choice of orbitals often changes a share by 10 to 60% of itself, and typically moves a centre by 0.1 eV, or by 0.3 for an early metal's d and 0.7 for a metal's p."}, "notes": ["Our DFT code projects the states on free atoms' orbitals, made orthogonal by Löwdin's method, and our own script averages over energy, so counts and shares are approximate.", "A shell's centre is the mean energy of the middle 80% of its filled states, over all its element's atoms, and its marks are the means around their 10% and 90% points. Its count includes its share of the bonds, so a formally empty shell has one too.", "What a shell has below the lowest energy that is counted, as in the 2s bands of N, O and F, is left out, so its count can be short.", "Energies are from the Fermi level, and states are counted down to −12 eV, or −17 for Ga 4s. A shell may have gaps between its marks, so its centre is a mean and needn't be a level. Weight in a distant band can pull a mark far out, and the centre too.", "Densities of states are of both spins, and are converged to about 5%, except beside narrow peaks and in dips. Those at the Fermi level are averaged over about 0.1 eV, so beside a steep edge they take in its tail.", "The rest of the states lies in shells that aren't named, such as most elements' outer s, or in no orbital, as between the atoms. Most metals' empty p shells aren't projected on, so their neighbours' counts and shares take in part of that weight."], "caution": "The crystal's structure or ground state is in some doubt; see the notes after the results.", "values": {"filled_shells": {"Zr 4d": {"electrons_per_atom": 2.8, "centre_eV": -3.07, "lower_mark_eV": -6.7, "upper_mark_eV": -0.6}, "V 3d": {"electrons_per_atom": 3.7, "centre_eV": -2.38, "lower_mark_eV": -6.1, "upper_mark_eV": -0.3}, "Ga 4s": {"electrons_per_atom": 1.0, "centre_eV": -7.36, "lower_mark_eV": -10.2, "upper_mark_eV": -3.5}, "Ga 4p": {"electrons_per_atom": 2.4, "centre_eV": -3.62, "lower_mark_eV": -8.1, "upper_mark_eV": -1.4}, "N 2p": {"electrons_per_atom": 4.1, "centre_eV": -5.88, "lower_mark_eV": -7.0, "upper_mark_eV": -4.4}}, "states_at_the_fermi_level_per_eV_per_atom": 0.45, "mean_states_per_eV_per_atom_in_ranges_from_the_fermi_level": {"−1.5 to 0 eV": 0.5, "−0.3 to 0 eV": 0.49, "0 to 0.3 eV": 0.39, "0 to 1.5 eV": 0.55}, "shares_at_the_fermi_level_percent": {"V 3d": 74, "Zr 4d": 13, "Ga 4p": 5, "N 2p": 5, "Ga 4s": 1, "the rest": 3}, "states_at_the_fermi_level_per_eV_per_atom_of_its_element": {"Zr 4d": 0.34, "V 3d": 0.99, "Ga 4s": 0.021, "Ga 4p": 0.089, "N 2p": 0.089}}, "structure": {"cell": {"a": 9.07, "b": 5.252, "c": 13.223, "beta": 103.23}, "sites": [["Zr", "8f", 0.0439, 0.0819, 0.8869], ["V", "8f", 0.1094, 0.4167, 0.0757], ["V", "8f", 0.2245, 0.4178, 0.4243], ["Ga", "4e", 0, 0.4466, 0.25], ["Ga", "8f", 0.2353, 0.1519, 0.2501], ["N", "4c", 0.25, 0.25, 0], ["N", "8f", 0.0812, 0.2442, 0.4998]], "relaxed_in": "r²SCAN", "starting_structure": "a calculated one from the Open Quantum Materials Database"}, "ground_state": {"method": "r²SCAN", "program": "our DFT code", "energy_above_hull_meV_per_atom": 0, "magnetic_order": "antiferromagnetic"}, "notes_on_the_results": {"notes": ["Within 1.5 eV of the Fermi level the density of states, per eV and atom and averaged over about 0.1 eV, is highest (0.76) at the upper end of that range. Within 1.5 eV of the Fermi level it is lowest (0.35) at −1.45 eV.", "The remaining notes are on the crystal's structure and ground state.", "Only some starts reach its moments, and DFT often gives such a metal moments that the real one lacks, so this one's may not be real."]}, "run_times": {"this_property": ["Our DFT code, r²SCAN single point with density of states (24 atoms, 192 k-points, 1,125-point k-mesh for the density of states, spin-polarised): 16 min on 16 vCPUs (Intel Xeon)."]}}